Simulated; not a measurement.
{"formula": "BaCoO2", "space_group": "P3_121", "property": "Bader charges", "method": {"name": "r²SCAN+U (U = 2.3 eV on Co), with Bader's analysis of the density", "program": "our DFT code", "known_error": "In our tests on over 100 crystals, our DFT code's and VASP's mean charges of an element differed by 0.01 e in the median, and by about 0.3 e at most, in perchlorates, where our DFT code's match a calculation with all the electrons."}, "notes": ["A Bader charge is not an oxidation state: in a salt it's usually smaller, and in an alloy it also counts how the atoms share the space.", "Our own script averages the atoms' charges, and gives any maximum of the density on a bond between two like atoms of a non-metal or metalloid to those atoms.", "The remaining notes are on the crystal's structure and ground state.", "In our tests on oxides, the gap in r²SCAN with a U missed measured ones by 0.5 eV on average, and was about as often too wide as too narrow.", "r²SCAN+U can choose the wrong magnetic order, or give one to a crystal that really has none."], "structure": {"cell": {"a": 5.886, "c": 6.731}, "sites": [["Ba", "3a", 0.346, 0, "1/3"], ["Co", "3b", 0.4152, 0, "5/6"], ["O", "6c", 0.1258, 0.7001, 0.959]], "relaxed_in": "r²SCAN+U (U = 2.3 eV on Co)", "starting_structure": "a calculated one from the Materials Project"}, "values": {"mean_charges_e": {"Ba": 1.53, "Co": 1.23, "O": -1.38}, "mean_basin_volumes_Å3": {"Ba": 24.7, "Co": 11.9, "O": 15.4}}, "ground_state": {"method": "r²SCAN+U", "program": "our DFT code", "energy_above_hull_meV_per_atom": 0, "magnetic_order": "antiferromagnetic"}, "run_times": {"this_property": ["Our DFT code, r²SCAN+U single point with Bader charges (24 atoms, 144 k-points, spin-polarised): 31 s on 16 vCPUs (AMD EPYC)."]}}